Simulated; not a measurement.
{"formula": "BeSiN2", "space_group": "I-42d", "property": "relaxed structure and formation energy", "method": {"name": "r²SCAN", "program": "dft", "known_error": "On compounds other than oxides and halides in our tests, it missed measured formation enthalpies by 0.06 eV per atom and volumes by 1.6% on average. Its competing phases and elements may have used any of our builds. Put on one zero, their energies agreed within 0.13 meV per atom in nine of ten, but about one magnetic run in fifty ended in another state."}, "notes": ["A learned potential took the relaxation's first steps, and DFT finished it. No distortion of lower symmetry was looked for, except any that an order of spins or orbitals brings, so the crystal may be unstable against one.", "The hull is built from a list of measured and predicted phases of these elements, in the same method. Most of those were relaxed by a learned potential and then loosely by DFT, which in a few left the potential's cell as it was.", "The formation energy is relative to hcp Be, diamond Si and N₂ molecules.", "The relaxed crystal is itself among the listed phases, one from the Materials Project.", "The gap in r²SCAN is typically 20 to 30% too narrow, by our tests."], "structure": {"cell": {"a": 4.051, "c": 8.116}, "sites": [["Be", "4a", 0, 0, 0], ["Si", "4b", 0, 0, 0.5], ["N", "8d", 0.2558, 0.25, 0.125]], "relaxed_in": "r²SCAN", "before_relaxation": {"source": "a calculated one from the Alexandria database", "space_group": "I-42d", "cell": {"a": 4.071, "c": 8.166}, "sites": [["Be", "4a", 0, 0, 0], ["Si", "4b", 0, 0, 0.5], ["N", "8d", 0.2544, 0.25, 0.125]]}}, "values": {"formation_energy_eV_per_atom": -1.397, "energy_above_hull_meV_per_atom": 0, "cohesive_energy_eV_per_atom": 5.91, "band_gap_eV": 4.2, "gap_is_direct": true, "least_direct_gap_eV": 4.2, "density_g_per_cm3": 3.25, "volume_Å3_per_atom": 8.32, "magnetic_order": "none", "dimensions_of_bonding": 3, "is_polar": false, "nearest_neighbours_Å": {"Si–N": 1.74, "Be–N": 1.77}, "neighbours": {"Be": "4 N at 1.77 Å [BeN₄ tetrahedron]", "Si": "4 N at 1.74 Å [SiN₄ tetrahedron]", "N": "2 Si at 1.74 Å and 2 Be at 1.77 Å"}, "shortest_distances_of_other_pairs_Å": {"Be–Si": 2.86, "Be–Be": 2.87, "Si–Si": 2.87}, "lowest_mixture_of_other_formulas": [{"formula": "Si3N4", "space_group": "P6_3/m", "share_of_atoms": 0.583, "formation_energy_eV_per_atom": -1.283, "structure_is_from": "the Materials Project"}, {"formula": "Be3N2", "space_group": "Ia-3", "share_of_atoms": 0.417, "formation_energy_eV_per_atom": -1.219, "structure_is_from": "the Materials Project"}], "energy_above_that_mixture_meV_per_atom": -141}, "measured": ["Measured on BeSiN2 (wurtzite, P63mc): density 3.24 g/cm³ (X-ray density).", "Measured on BeSiN2 (wurtzite, P63mc): density 3.24 g/cm³ (calculated from lattice parameters, X-ray).", "Measured on BeSiN2 (Pna21): volume 8.36 Å³/atom (diffraction)."], "notes_on_the_results": {"notes": ["Through its 4 N, Be shares corners with 4 Be (Be–N–Be 108°) and 8 Si. Through its 4 N, Si shares corners with 8 Be and 4 Si (Si–N–Si 111°).", "Another structure of this formula, a measured one (COD 1535904) in space group Pna2_1, lies 2 meV per atom below the crystal, which counts as a tie, and has nearly the same volume.", "No moments survive from a start with parallel spins.", "The band gap is direct, at Γ."]}, "run_times": {"relaxation_and_ground_state": ["The learned potential PET-MAD, first guess at the structure, which DFT may not use (8 atoms): 15 s on 4 vCPUs (AMD EPYC).", "r²SCAN single point, 2 runs (8 atoms): 6 s (128 k-points, spin-polarised) and 7 s (600 k-points) on 4 vCPUs (AMD EPYC).", "r²SCAN relaxation (8 atoms, 128 k-points, 5 steps): 7 s on 4 vCPUs (AMD EPYC).", "r²SCAN single point with band energies, 2 runs (8 atoms, 128 k-points): 5 s (bands at 3 k-points) and 8 s (bands at 90 k-points) on 4 vCPUs (AMD EPYC).", "Together these used 3.2 vCPU-minutes."]}}